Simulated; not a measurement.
{"formula": "BaAgScSe3", "space_group": "Cmcm", "property": "orbital make-up of the electronic states", "method": {"name": "r²SCAN+rVV10, with Löwdin's projections of the states", "program": "our DFT code", "known_error": "In our tests on 61 crystals, our DFT code and VASP agreed within 0.05 eV on a centre and 1 point on a share nine times in ten, but another choice of orbitals often changes a share by 10 to 60% of itself, and typically moves a centre by 0.1 eV, or by 0.3 for an early metal's d and 0.7 for a metal's p."}, "notes": ["Our DFT code projects the states on free atoms' orbitals, made orthogonal by Löwdin's method, and our own script averages over energy, so counts and shares are approximate.", "A shell's centre is the mean energy of the middle 80% of its filled states, over all its element's atoms, and its marks are the means around their 10% and 90% points. Its count includes its share of the bonds, so a formally empty shell has one too.", "Energies are from the valence-band top, and states are counted down to −12 eV, or −17 for Ba 5p, Sc 3d and Se 4p. A shell may have gaps between its marks, so its centre is a mean and needn't be a level. Weight in a distant band can pull a mark far out, and the centre too.", "The shares of the highest filled and the lowest empty state are means over any states that are degenerate with them. Those within 0.3 eV can differ, since a flatter band nearby can outweigh that state.", "The rest of the states lies in shells that aren't named, such as most elements' outer s, or in no orbital, as between the atoms. Most metals' empty p shells aren't projected on, so their neighbours' counts and shares take in part of that weight.", "The empty d shell of Ba is projected on for the shares, and not for the counts.", "The d shells of Ba and Sc are wide enough to take in part of the neighbours' states, so their weight in the filled states can be too high.", "These states are calculated without spin–orbit coupling, which would split Ba 5p and Se 4p.", "The remaining notes are on the crystal's structure and ground state.", "r²SCAN+rVV10 puts Cu's and Ag's filled d levels too high, so such a compound's gap is typically 0.6 to 1.1 eV too narrow, and can close."], "caution": "The crystal's structure or ground state is in some doubt; see the notes after the results.", "structure": {"cell": {"a": 4.149, "b": 13.963, "c": 10.398}, "sites": [["Ag", "4c", 0, 0.4651, 0.25], ["Ba", "4c", 0, 0.7517, 0.25], ["Sc", "4a", 0, 0, 0], ["Se", "4c", 0, 0.0759, 0.25], ["Se", "8f", 0, 0.3679, 0.0404]], "relaxed_in": "r²SCAN+rVV10", "starting_structure": "a calculated one from the Alexandria database"}, "values": {"filled_shells": {"Ag 4d": {"electrons_per_atom": 9.7, "centre_eV": -4.24, "lower_mark_eV": -5.0, "upper_mark_eV": -1.8}, "Ba 5p": {"electrons_per_atom": 6.0, "centre_eV": -13.07, "lower_mark_eV": -13.8, "upper_mark_eV": -12.2}, "Sc 3d": {"electrons_per_atom": 1.6, "centre_eV": null, "lower_mark_eV": null, "upper_mark_eV": -1.2}, "Se 4p": {"electrons_per_atom": 5.0, "centre_eV": -2.56, "lower_mark_eV": -4.8, "upper_mark_eV": -0.9}}, "shares_within_0.3_eV_of_the_valence_band_top_percent": {"Se 4p": 79, "Ag 4d": 14, "Ba 5d": 3, "Sc 3d": 2, "the rest": 2}, "shares_within_0.3_eV_of_the_conduction_band_bottom_percent": {"Sc 3d": 69, "Ba 5d": 18, "Se 4p": 5, "Ag 4d": 1, "the rest": 7}, "shares_of_the_highest_filled_state_percent": {"Se 4p": 83, "Ag 4d": 14, "Ba 5d": 2, "the rest": 1}, "shares_of_the_lowest_empty_state_percent": {"Sc 3d": 61, "Ba 5d": 24, "Se 4p": 4, "Ag 4d": 3, "the rest": 8}}, "ground_state": {"method": "r²SCAN+rVV10", "program": "our DFT code", "energy_above_hull_meV_per_atom": 27, "magnetic_order": "none"}, "notes_on_the_results": {"notes": ["Part of Sc 3d lies far down, among the s bands, which pull its lower mark down to −8.1 eV, and can pull its centre too, which comes out at −2.61 eV, so neither is given as a value.", "The highest energy at which Ba 5p holds most of the states is −12.84 eV, with no empty range between that and the next filled states.", "The remaining notes are on the crystal's structure and ground state.", "The crystal lies 27 meV per atom above another structure of this formula, one from OQMD in space group Pnma."]}, "run_times": {"this_property": ["Our DFT code, r²SCAN+rVV10 single point with density of states, 2 runs (12 atoms, 147 k-points, 1,176-point k-mesh for the density of states): 45 to 51 s each on 16 vCPUs (AMD EPYC).", "Of these, the runs added for the analysis of the shells (methods run: r²SCAN+rVV10) used 14 vCPU-minutes.", "Of these, the runs added for the analysis of the band edges (methods run: r²SCAN+rVV10) used 12 vCPU-minutes.", "A calculation may also rest on runs that weren't added for it."]}}